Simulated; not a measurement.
{"formula": "Y3IrPtAgIn3", "space_group": "P-6", "property": "plasma frequency and Fermi velocity", "method": {"name": "r²SCAN", "program": "The DFT code and BoltzTraP2 26.3.1", "known_error": "In our tests on 28 metals, its plasma frequencies missed the measured ones by 13% in the median and were mostly too high, most of all in the magnets Fe and FeSn, at 1.7 and 2.6 times the measured."}, "notes": ["BoltzTraP2 interpolated the bands from 882 irreducible k-points. The sums over the Fermi surface are at 300 K, without spin–orbit coupling. The plasma frequency is Drude's, unscreened. All electrons are taken to have one mean free path λ, which isn't calculated. Correlations that make electrons heavier are left out."], "structure": {"cell": {"a": 7.739, "c": 3.801}, "sites": [["Y", "3j", 0.0733, 0.3238, 0], ["Ir", "1b", 0, 0, 0.5], ["Pt", "1d", "1/3", "2/3", 0.5], ["Ag", "1e", "2/3", "1/3", 0], ["In", "3k", 0.3987, 0.3331, 0.5]], "relaxed_in": "r²SCAN", "starting_structure": "a calculated one from the Open Quantum Materials Database"}, "values": {"plasma_frequency_eV": 3.72, "rms_fermi_velocity_1e5_m_per_s": 4.27, "resistivity_times_mean_free_path_1e-16_ohm_m2": 18.1, "lowest_plasma_frequency_eV": 2.8, "highest_plasma_frequency_eV": 5.09, "resistivity_times_mean_free_path_along_best_axis_1e-16_ohm_m2": 10.9, "resistivity_times_mean_free_path_along_worst_axis_1e-16_ohm_m2": 27.0}, "ground_state": {"method": "r²SCAN", "program": "dft", "energy_above_hull_meV_per_atom": 0, "magnetic_order": "none"}, "notes_on_the_results": {"notes": ["The plasma frequency is 2.80 eV in the ab plane and 5.09 along c, with a root mean square of 3.72. On their own k-mesh, these sums have 0.64 states per eV and atom at the Fermi level.", "The resistivity times λ is 27.0 × 10⁻¹⁶ Ω m² in the ab plane and 10.9 along c, with a harmonic mean of 18.1."]}, "run_times": {"this_property": ["r²SCAN single point with band energies (9 atoms, 250 k-points, bands at 56 k-points): 26 s on 4 vCPUs (AMD EPYC).", "r²SCAN single point with band energies, 6 runs (9 atoms, 250 k-points): from 17 s (bands at 126 k-points) to 54 s (bands at 882 k-points) on 16 vCPUs (AMD EPYC), summing to 2.8 min.", "BoltzTraP2, band interpolation and Boltzmann transport, 4 runs (9 atoms, 6 bands): from 5 s (56 irreducible k-points) to 8 s (882 irreducible k-points) on 4 vCPUs (Intel Xeon), summing to 24 s.", "Together these used 49 vCPU-minutes."]}}